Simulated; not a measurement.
{"formula": "AlPO4", "space_group": "Cmcm", "property": "refractive index and optical absorption", "method": {"name": "r²SCAN by independent particles, moved to HSE06's gap, without excitons, local fields, phonons or spin–orbit coupling", "program": "dft", "known_error": "In our tests on 54 crystals with direct gaps over 1.2 eV, it missed the refractive index measured below the gap by 3% on average, while Abbe numbers were about a quarter too high, and absorption near the edge was often only half the measured."}, "notes": ["The onsets share the error of HSE06's gap. In our tests on 19 crystals other than halides to which it gave over 6 eV, HSE06 missed the measured gap, mostly an edge of absorption, by 0.65 eV on average, and was usually too narrow.", "The remaining notes are on the crystal's structure and ground state.", "A real form can lie above another if it is made at high pressure or temperature. DFT can also misrank two forms, as r²SCAN puts rutile above anatase, and hcp Co above bcc.", "The gap in r²SCAN is typically 20 to 30% too narrow, by our tests."], "caution": "The crystal's structure or ground state is in some doubt; see the notes after the results.", "structure": {"cell": {"a": 5.109, "b": 7.568, "c": 5.994}, "sites": [["Al", "4a", 0, 0, 0], ["P", "4c", 0, 0.3472, 0.25], ["O", "8f", 0, 0.2364, 0.0414], ["O", "8g", 0.2494, 0.4688, 0.25]], "relaxed_in": "r²SCAN", "starting_structure": "a calculated one from the Materials Project"}, "values": {"refractive_index_at_long_wavelengths": 1.66, "electronic_permittivity": 2.75, "refractive_index_at_589_nm": 1.67, "refractive_index_at_589_nm_by_polarisation": {"along a": 1.66, "along b": 1.66, "along c": 1.68}, "birefringence_at_long_wavelengths": 0.025, "birefringence_at_589_nm": 0.025, "abbe_number": 96, "onset_of_direct_absorption_at_1_per_μm_eV": 8.5, "onset_above_band_gap_eV": 1.25, "onset_of_direct_absorption_at_10_per_μm_eV": 9.36, "direct_absorption_at_589_nm_per_μm": 0, "efficiency_of_an_ideal_solar_cell_0.5_μm_thick_by_direct_absorption_percent": 0.0}, "measured": ["Measured on AlPO4 (P3221): electronic permittivity 2.32 (in the basal plane, optical value quoted from Weber's handbook).", "Measured on AlPO4 (berlinite, P3121): refractive index 1.524 (at 589 nm).", "Measured on AlPO4 (berlinite, P3121): refractive index 1.524 (single crystal, at 589 nm, in the basal plane, synthetic).", "Measured on AlPO4 (rhombohedral): refractive index 1.5338 (single crystal, at 589 nm, along c, 298 K).", "Measured on AlPO4 (P3121): refractive index 1.5034 (at 2000 nm, in the basal plane, minimum deviation in a prism).", "Measured on AlPO4 (phase not stated): refractive index 1.5174 (single crystal, at 1600 nm, along c, 298 K).", "Measured on AlPO4 (berlinite, hexagonal, P3121): refractive index 1.529 (at 589 nm).", "Measured on AlPO4 (quartz type, P3121): refractive index 1.523 (at 589 nm, in the basal plane)."], "ground_state": {"method": "r²SCAN", "program": "dft", "energy_above_hull_meV_per_atom": 55, "magnetic_order": "none"}, "notes_on_the_results": {"notes": ["Every transition is moved up by 1.11 eV, which makes the least direct gap 7.36 eV, as in HSE06. The band gap in HSE06 is 7.26 eV, and without phonons nothing is absorbed between the two.", "The transition across r²SCAN's least direct gap, at Γ, is weak: its Kane energy 2|p|²/m is 0.53 eV, as a mean over polarisations (1.6 along a, 0.00 along b and 0.00 along c). The first transition at that point whose mean Kane energy is 1 eV or more lies 1.11 eV higher.", "Direct absorption that is under 1 per μm, but can still matter in a thick piece, begins at the least direct gap of 7.36 eV.", "Some polarisation reaches 1 per μm at 7.56 eV, and at 8.80 eV all of them do, a spread of 1.24 eV. By axis, it is first reached at 7.56 eV along a, 8.80 eV along b and 8.51 eV along c.", "Up to 14 eV, the mean ε₂, smoothed by 0.1 eV, has a peak of 4.6 at 12.7 eV.", "The remaining notes are on the crystal's structure and ground state.", "The crystal lies 55 meV per atom above another structure of this formula, a measured one (COD 9010367) in space group P3_121."]}, "run_times": {"this_property": ["HSE06 single point with band energies (12 atoms, 48 k-points, bands at 3 k-points): 7 s on 16 vCPUs (Intel Xeon).", "r²SCAN single point with independent-particle optics (12 atoms, 144 k-points, 72-point k-mesh for the optics, 63 bands, k·p interpolation between the k-points): 27 s on 4 vCPUs (AMD EPYC).", "r²SCAN single point with independent-particle optics (12 atoms, 144 k-points, 1 k-point for the optics, 22 empty bands): 10 s on 4 vCPUs (AMD EPYC).", "Together these used 4.3 vCPU-minutes."]}}